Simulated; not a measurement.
{"formula": "C26H30O19", "space_group": "C2", "property": "refractive index and optical absorption", "method": {"name": "r²SCAN+rVV10 by independent particles, moved to HSE06's gap, without excitons, local fields, phonons or spin–orbit coupling", "program": "dft", "known_error": "In our tests on three crystals of molecules or rare-gas atoms the refractive index was 6 to 9% too high, partly because their relaxed cells are denser than the measured ones."}, "notes": ["Local fields, which are strong in a molecule or a molecular ion, would lower the index most along its bonds, and can halve the birefringence, though they hardly changed a carbonate's.", "The onsets rest on HSE06's gap, which is too narrow in such crystals, and leave out excitons, which lower a real edge and so take back much of that error, or reverse it. In our two tests, that gap lay 0.3 and 0.4 eV above the measured edge of absorption.", "Coordinates of k are in the reciprocal axes of the conventional cell.", "The remaining notes are on the crystal's structure and ground state.", "In a crystal of molecules, the gap in r²SCAN+rVV10 was typically 35 to 45% narrower than by G₀W₀ in our tests."], "values": {"refractive_index_at_long_wavelengths": 1.73, "electronic_permittivity": 3.01, "refractive_index_at_589_nm": 1.79, "refractive_index_at_589_nm_by_polarisation": {"at 25° from a": 1.55, "along b": 1.88, "at 32° from c": 1.91}, "birefringence_at_long_wavelengths": 0.299, "birefringence_at_589_nm": 0.357, "abbe_number": 17, "onset_of_direct_absorption_at_1_per_μm_eV": 3.76, "onset_above_band_gap_eV": 0.04, "onset_of_direct_absorption_at_10_per_μm_eV": 3.76, "direct_absorption_at_589_nm_per_μm": 0, "efficiency_of_an_ideal_solar_cell_0.5_μm_thick_by_direct_absorption_percent": 0.4}, "structure": {"cell": {"a": 8.016, "b": 11.472, "c": 13.734, "beta": 96.15}, "sites": [["C", "4c", 0.011, 0, 0.2809], ["C", "4c", 0.0102, 0.7991, 0.3421], ["C", "4c", 0.0189, 0.8748, 0.2528], ["C", "4c", 0.0316, 0.2351, 0.3365], ["C", "4c", 0.0329, 0.672, 0.3169], ["C", "4c", 0.0481, 0.2023, 0.7556], ["C", "4c", 0.0564, 0.0851, 0.7836], ["C", "4c", 0.0884, 0.0329, 0.3734], ["C", "4c", 0.084, 0.6386, 0.7744], ["C", "4c", 0.0999, 0.1505, 0.401], ["C", "4c", 0.0939, 0.7296, 0.8559], ["C", "4c", 0.1661, 0.9441, 0.4398], ["C", "4c", 0.2413, 0.7065, 0.9315], ["H", "4c", 0.0045, 0.4915, 0.9413], ["H", "4c", 0.0233, 0.73, 0.1092], ["H", "4c", 0.0278, 0.4708, 0.7671], ["H", "4c", 0.0926, 0.5776, 0.4353], ["H", "4c", 0.1108, 0.8122, 0.6292], ["H", "4c", 0.1108, 0.3745, 0.4104], ["H", "4c", 0.1366, 0.8577, 0.2207], ["H", "4c", 0.1632, 0.6588, 0.3012], ["H", "4c", 0.1423, 0.9781, 0.8813], ["H", "4c", 0.1635, 0.2601, 0.8798], ["H", "4c", 0.1638, 0.175, 0.4715], ["H", "4c", 0.1426, 0.2093, 0.1036], ["H", "4c", 0.1704, 0.3505, 0.0035], ["H", "4c", 0.2095, 0.6273, 0.7508], ["H", "4c", 0.2303, 0.6199, 0.9628], ["O", "2a", 0, 0.4435, 0], ["O", "4c", 0.0077, 0.5984, 0.6072], ["O", "4c", 0.0334, 0.3509, 0.3533], ["O", "4c", 0.0304, 0.533, 0.8155], ["O", "4c", 0.1108, 0.2877, 0.8149], ["O", "4c", 0.1193, 0.8432, 0.8166], ["O", "4c", 0.1286, 0.0628, 0.8757], ["O", "4c", 0.1408, 0.8307, 0.4184], ["O", "4c", 0.2447, 0.4658, 0.484], ["O", "4c", 0.2522, 0.2897, 0.9913]], "relaxed_in": "r²SCAN+rVV10", "starting_structure": "a measured one from the Crystallography Open Database"}, "ground_state": {"method": "r²SCAN+rVV10", "program": "dft", "energy_above_hull_meV_per_atom": 209, "magnetic_order": "none"}, "notes_on_the_results": {"notes": ["Every transition is moved up by 0.80 eV, which makes the least direct gap 3.76 eV, as in HSE06. The band gap in HSE06 is 3.72 eV, and without phonons nothing is absorbed between the two.", "The transition across r²SCAN+rVV10's least direct gap, at the zone-boundary point k = (0, 1, 0.5), is weak: its Kane energy 2|p|²/m is 0.27 eV, as a mean over polarisations. The first transition at that point whose mean Kane energy is 1 eV or more lies 1.84 eV higher. But absorption is strong just above that gap, so the transition across the least direct gap doesn't describe the edge.", "The polarisations' onsets lie close together: their spread, from where one reaches 1 per μm to where all do, is 0.02 eV.", "Up to 11 eV, the mean ε₂, smoothed by 0.1 eV, has peaks of 3.7 at 4.1 eV, 3.0 at 5.6 eV, 0.96 at 6.4 eV and 0.92 at 7.1 eV.", "The remaining notes are on the crystal's structure and ground state.", "Its volume ends 5% smaller than in the measured structure from which it began. The calculation leaves out thermal and zero-point expansion."]}, "run_times": {"this_property": ["HSE06 single point with band energies (75 atoms, 18 k-points, bands at 4 k-points): 2.3 min on 32 vCPUs (Intel Xeon).", "r²SCAN+rVV10 single point with independent-particle optics (75 atoms, 32 k-points, 16-point k-mesh for the optics, 288 bands, k·p interpolation between the k-points): 91 s on 16 vCPUs (Intel Xeon).", "r²SCAN+rVV10 single point with independent-particle optics (75 atoms, 32 k-points, 1 k-point for the optics, 100 empty bands): 69 s on 16 vCPUs (Intel Xeon).", "Together these used 1.9 vCPU-hours."]}}